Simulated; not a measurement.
{"formula": "Ba3Y2WO9", "space_group": "Immm", "property": "Bader charges", "method": {"name": "r²SCAN, with Bader's analysis of the density", "program": "our DFT code", "known_error": "In our tests on over 100 crystals, our DFT code's and VASP's mean charges of an element differed by 0.01 e in the median, and by about 0.3 e at most, in perchlorates, where our DFT code's match a calculation with all the electrons."}, "notes": ["Sites are numbered by element in the order of the structure's list, and are given only where an element's atoms differ by 0.05 e or more.", "A Bader charge is not an oxidation state: in a salt it's usually smaller, and in an alloy it also counts how the atoms share the space.", "Our own script averages the atoms' charges, and gives any maximum of the density on a bond between two like atoms of a non-metal or metalloid to those atoms.", "The values leave out spin–orbit coupling.", "The remaining notes are on the crystal's structure and ground state.", "The gap in r²SCAN is typically 20 to 30% too narrow, by our tests."], "values": {"mean_charges_e": {"Ba": 1.59, "Y": 2.19, "W": 3.14, "O": -1.37}, "charges_of_unlike_sites_e": {"O1": -1.46, "O2": -1.32, "O3": -1.45, "O4": -1.32, "O5": -1.32}, "mean_basin_volumes_Å3": {"Ba": 23.7, "Y": 11.8, "W": 8.6, "O": 14.4}}, "structure": {"cell": {"a": 6.032, "b": 8.546, "c": 18.089}, "sites": [["Ba", "4g", 0, 0.2364, 0], ["Ba", "8l", 0, 0.2596, 0.3387], ["Y", "2b", 0, 0.5, 0.5], ["Y", "2c", 0.5, 0.5, 0], ["Y", "4i", 0, 0, 0.172], ["W", "4j", 0.5, 0, 0.3348], ["O", "4h", 0, 0.2464, 0.5], ["O", "8l", 0, 0.2731, 0.1695], ["O", "8m", 0.2497, 0, 0.0897], ["O", "8m", 0.2705, 0, 0.2608], ["O", "8m", 0.2749, 0, 0.4106]], "relaxed_in": "r²SCAN", "starting_structure": "a calculated one from the Materials Project"}, "ground_state": {"method": "r²SCAN", "program": "our DFT code", "energy_above_hull_meV_per_atom": 13, "magnetic_order": "none"}, "notes_on_the_results": {"notes": ["The remaining notes are on the crystal's structure and ground state.", "The crystal lies 13 meV per atom above another structure of this formula, one built by analogy with a form of Ba₃Lu₂MoO₉, in space group P-3m1."]}, "run_times": {"this_property": ["Our DFT code, r²SCAN single point with Bader charges (30 atoms, 72 k-points): 15 s on 16 vCPUs (AMD EPYC)."]}}